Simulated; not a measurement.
{"material": "amorphous Ti₀.₉Zr₀.₁O₂ on GaSb", "family": "amorphous insulators on silicon, germanium and other cubic channels", "design": {"channel": "GaSb", "host": "Ti", "guest": "Zr", "share": 0.1, "nitrogen": 0}, "what": "one periodic stack of amorphous Ti₀.₉Zr₀.₁O₂ and GaSb(001), with two interfaces", "formula": "Ga48Ti47Zr5O116Sb40", "method": "A stack is periodic, with two abrupt interfaces on GaSb(001), and has no native oxide, interlayer, hydrogen or fixed charge. Both of the channel's faces end in Ga. The insulator has just enough extra anions to take the electrons of the faces' cut bonds. The insulator was melted and quenched between the faces by the learned potential PET-MAD, with every mass set to 25 u, under restraints that keep the channel whole, its back bonds free of anions, the anions apart and the film unpolarised. Then r²SCAN relaxed it for up to about eight steps at one k-point, with the channel's inner planes held, and lined up the two sides by the potentials at their atoms. The insulator's edges are medians over 6 cells of the glass alone, which PET-MAD quenched and r²SCAN relaxed. They are from PBE0 with 1/ε∞ of exact exchange, in one snapshot of PET-MAD's zero-point and 300 K vibrations. The channel's edges are HSE06's at r²SCAN's lattice, with the valence edge raised as spin–orbit coupling raises r²SCAN's. The code is our DFT code, but for the channel's lattice and spin–orbit shift and the glass's ε∞, which are VASP's.", "check_against_measurements": {"summary": "This method failed its check, against internal photoemission from one group on 12 channels and photoemission from seven groups on silicon. Between channels, a change in the insulator's conduction edge over the channel's valence edge was 0.68 eV off (root mean square), where 0.5 was allowed and predicting no change gives 0.70. A change of insulator was 0.69 eV off for electrons, against 0.64, and 0.87 for holes, against 0.92. Without silica, both were about twice as far off as predicting no change. Against internal photoemission, the conduction edges of insulators other than silica lay 0.5 eV too low on silicon, on average, and 0.5 eV too high on germanium. Barriers for holes were 0.7 eV too high on average, and Al₂O₃'s and HfO₂'s on silicon 0.9 to 2.3 eV too high. Nine of the alloy channels weren't compared, SiGe among them. The channel's gap, which the barrier for electrons subtracts, is unchecked, as are the density, the permittivity and the bonds.", "properties": {}}, "caveats": ["The potential feels no long-range field, and it sets where the ions near the interface end up, and so the interface's dipole. Melting eight pairs again in r²SCAN moved their mean barriers by up to 0.7 eV, and the standard errors leave that out.", "A stack has a gap if r²SCAN gives it over 0.3 eV at its one k-point. The others are averaged in, and the mean is unsound if they are the majority.", "By our own rule, a cell is partly crystallised if its cations' strongest Bragg peak is over half a perfect crystal's. Glassy ones have 0.15 to 0.4 of it, and some lie between.", "The hybrid's gaps of these glasses can miss those of real films by about 2 eV either way. Silica's is 9.9 eV against a measured 8.9 (Afanas'ev and Stesmans, 2000)."], "this_stack": {"electron_barrier_ev": 0.776, "hole_barrier_ev": 3.543, "r2scan_gap_at_one_k_point_ev": 0.627}, "mean_of_all_stacks": {"electron_barrier_ev": 0.748, "hole_barrier_ev": 3.571, "percent_with_a_gap": 90.0}, "partly_crystallised": false, "strongest_bragg_peak_of_the_cations": 0.181, "mean_atom_of_the_channel_faces": {"bonds_to_insulator_anions": 2.0, "bonds_to_insulator_cations": 0.062, "bonds_along_the_face": 0.0, "share_with_under_four_bonds": 0.125}, "largest_force_left_ev_angstrom": 0.4, "quench_ps": 14.4, "structure_from_learned_potential": {"lattice_angstrom": [[12.272, 0.0, 0.0], [0.0, 12.272, 0.0], [0.0, 0.0, 33.089]], "sites_fractional": [["Ga", 0.0613, 0.0245, 0.4813], ["Ga", 0.2424, 0.207, 0.4705], ["Ga", 0.0474, 0.5176, 0.4673], ["Ga", 0.2312, 0.7224, 0.4556], ["Ga", 0.4853, 0.027, 0.471], ["Ga", 0.7624, 0.2081, 0.4564], ["Ga", 0.5319, 0.4905, 0.467], ["Ga", 0.7022, 0.6979, 0.4534], ["Sb", 0.1429, 0.371, 0.4212], ["Sb", 0.3676, 0.1177, 0.4143], ["Sb", 0.1139, 0.8751, 0.4195], ["Sb", 0.3853, 0.6082, 0.419], ["Sb", 0.6345, 0.3551, 0.4191], ["Sb", 0.9028, 0.1033, 0.4147], ["Sb", 0.6188, 0.8845, 0.4242], ["Sb", 0.8829, 0.6154, 0.421], ["Ga", 0.0041, 0.2552, 0.3732], ["Ga", 0.2408, 0.9904, 0.3705], ["Ga", 0.9946, 0.7487, 0.372], ["Ga", 0.2509, 0.4975, 0.3716], ["Ga", 0.4971, 0.2464, 0.3711], ["Ga", 0.752, 0.0004, 0.3727], ["Ga", 0.5001, 0.752, 0.3741], ["Ga", 0.752, 0.4954, 0.3727], ["Sb", 0.125, 0.125, 0.3245], ["Sb", 0.375, 0.375, 0.3245], ["Sb", 0.125, 0.625, 0.3245], ["Sb", 0.375, 0.875, 0.3245], ["Sb", 0.625, 0.125, 0.3245], ["Sb", 0.875, 0.375, 0.3245], ["Sb", 0.625, 0.625, 0.3245], ["Sb", 0.875, 0.875, 0.3245], ["Ga", 0.0, 0.0, 0.2782], ["Ga", 0.25, 0.25, 0.2782], ["Ga", 0.0, 0.5, 0.2782], ["Ga", 0.25, 0.75, 0.2782], ["Ga", 0.5, 0.0, 0.2782], ["Ga", 0.75, 0.25, 0.2782], ["Ga", 0.5, 0.5, 0.2782], ["Ga", 0.75, 0.75, 0.2782], ["Sb", 0.125, 0.375, 0.2318], ["Sb", 0.375, 0.125, 0.2318], ["Sb", 0.125, 0.875, 0.2318], ["Sb", 0.375, 0.625, 0.2318], ["Sb", 0.625, 0.375, 0.2318], ["Sb", 0.875, 0.125, 0.2318], ["Sb", 0.625, 0.875, 0.2318], ["Sb", 0.875, 0.625, 0.2318], ["Ga", 0.0, 0.25, 0.1854], ["Ga", 0.25, 0.0, 0.1854], ["Ga", 0.0, 0.75, 0.1854], ["Ga", 0.25, 0.5, 0.1854], ["Ga", 0.5, 0.25, 0.1854], ["Ga", 0.75, 0.0, 0.1854], ["Ga", 0.5, 0.75, 0.1854], ["Ga", 0.75, 0.5, 0.1854], ["Sb", 0.125, 0.125, 0.1391], ["Sb", 0.375, 0.375, 0.1391], ["Sb", 0.125, 0.625, 0.1391], ["Sb", 0.375, 0.875, 0.1391], ["Sb", 0.625, 0.125, 0.1391], ["Sb", 0.875, 0.375, 0.1391], ["Sb", 0.625, 0.625, 0.1391], ["Sb", 0.875, 0.875, 0.1391], ["Ga", 0.0001, 0.9952, 0.0907], ["Ga", 0.2487, 0.2526, 0.0924], ["Ga", 0.9982, 0.4999, 0.0924], ["Ga", 0.2427, 0.7565, 0.0926], ["Ga", 0.495, 0.0038, 0.0938], ["Ga", 0.7488, 0.2548, 0.0929], ["Ga", 0.4995, 0.5018, 0.0922], ["Ga", 0.7541, 0.7474, 0.0922], ["Sb", 0.1235, 0.3773, 0.045], ["Sb", 0.3647, 0.1211, 0.0474], ["Sb", 0.1209, 0.8694, 0.0408], ["Sb", 0.3707, 0.6333, 0.0487], ["Sb", 0.6316, 0.3861, 0.046], ["Sb", 0.8697, 0.1244, 0.048], ["Sb", 0.6244, 0.8789, 0.051], ["Sb", 0.883, 0.6266, 0.0445], ["Ga", 0.0345, 0.2094, 0.0064], ["Ga", 0.2558, 0.9901, 0.9953], ["Ga", 0.0147, 0.7277, 0.9902], ["Ga", 0.2238, 0.5339, 0.0036], ["Ga", 0.5116, 0.2376, 0.0108], ["Ga", 0.7073, 0.0342, 0.0051], ["Ga", 0.4753, 0.7845, 0.007], ["Ga", 0.7652, 0.5022, 0.9965], ["Ti", 0.4155, 0.2858, 0.8517], ["O", 0.6664, 0.6525, 0.8835], ["Ti", 0.7129, 0.9283, 0.6103], ["O", 0.548, 0.2691, 0.8823], ["Ti", 0.238, 0.4261, 0.8632], ["O", 0.3707, 0.2667, 0.5869], ["O", 0.7822, 0.8212, 0.8924], ["Zr", 0.281, 0.1959, 0.6916], ["O", 0.5407, 0.3695, 0.7261], ["O", 0.2822, 0.9999, 0.5818], ["O", 0.1427, 0.627, 0.4879], ["O", 0.5271, 0.7422, 0.9541], ["Ti", 0.8103, 0.5025, 0.6338], ["Ti", 0.5789, 0.1819, 0.9299], ["O", 0.5258, 0.165, 0.4926], ["O", 0.8363, 0.4996, 0.7993], ["O", 0.9688, 0.435, 0.7256], ["Ti", 0.0018, 0.2938, 0.7018], ["Ti", 0.6051, 0.1585, 0.623], ["Ti", 0.4382, 0.3258, 0.632], ["Ti", 0.6192, 0.8115, 0.7375], ["O", 0.073, 0.1479, 0.8755], ["O", 0.3527, 0.0488, 0.7115], ["Ti", 0.0267, 0.0254, 0.8418], ["Ti", 0.5958, 0.6632, 0.6099], ["Ti", 0.6727, 0.1507, 0.7595], ["O", 0.3458, 0.3356, 0.6727], ["O", 0.4186, 0.9552, 0.5119], ["Ti", 0.2185, 0.8696, 0.8903], ["O", 0.0425, 0.3827, 0.5981], ["O", 0.6703, 0.9694, 0.8461], ["Ti", 0.1709, 0.7742, 0.7928], ["Ti", 0.2231, 0.6542, 0.923], ["O", 0.2304, 0.153, 0.637], ["Ti", 0.4279, 0.4376, 0.9387], ["O", 0.4821, 0.287, 0.9576], ["O", 0.9291, 0.0295, 0.6984], ["O", 0.8449, 0.3987, 0.9702], ["Ti", 0.8797, 0.8793, 0.6955], ["Zr", 0.4907, 0.0109, 0.8455], ["O", 0.4596, 0.1464, 0.6522], ["Ti", 0.2651, 0.5905, 0.7386], ["O", 0.6142, 0.8285, 0.7922], ["O", 0.993, 0.4588, 0.5132], ["O", 0.7537, 0.1564, 0.5063], ["O", 0.0847, 0.9463, 0.8843], ["O", 0.3728, 0.2255, 0.7515], ["O", 0.7207, 0.178, 0.8557], ["O", 0.3123, 0.3698, 0.8206], ["O", 0.9748, 0.9653, 0.9605], ["Ti", 0.4422, 0.5085, 0.5589], ["O", 0.1439, 0.1173, 0.9879], ["Ti", 0.667, 0.8149, 0.8459], ["Ti", 0.4327, 0.3621, 0.7612], ["Zr", 0.4517, 0.8844, 0.9244], ["O", 0.5303, 0.0459, 0.9119], ["Ti", 0.2049, 0.6662, 0.5424], ["Ti", 0.6528, 0.3036, 0.8366], ["O", 0.9234, 0.8885, 0.7508], ["O", 0.18, 0.9671, 0.5081], ["Ti", 0.6726, 0.3482, 0.6938], ["O", 0.1271, 0.621, 0.7116], ["O", 0.5374, 0.8378, 0.8731], ["O", 0.1278, 0.75, 0.9058], ["Ti", 0.2449, 0.8875, 0.6216], ["O", 0.8568, 0.5118, 0.5825], ["O", 0.786, 0.7261, 0.8186], ["Ti", 0.1322, 0.7892, 0.6901], ["O", 0.4522, 0.4612, 0.6099], ["O", 0.968, 0.2254, 0.6526], ["O", 0.9731, 0.2057, 0.9542], ["Ti", 0.0002, 0.2741, 0.8528], ["O", 0.7453, 0.9562, 0.9605], ["O", 0.236, 0.6418, 0.7884], ["O", 0.7529, 0.1363, 0.6289], ["Ti", 0.9725, 0.5962, 0.7111], ["O", 0.1089, 0.3649, 0.8695], ["O", 0.3084, 0.565, 0.5511], ["O", 0.1342, 0.6345, 0.9747], ["O", 0.734, 0.2847, 0.7869], ["O", 0.7737, 0.0585, 0.7768], ["O", 0.9082, 0.758, 0.9507], ["O", 0.7908, 0.3749, 0.6591], ["O", 0.9138, 0.5726, 0.6634], ["Ti", 0.475, 0.0096, 0.6759], ["Ti", 0.8668, 0.376, 0.7708], ["O", 0.6456, 0.569, 0.8028], ["Zr", 0.0751, 0.0645, 0.9327], ["O", 0.483, 0.4037, 0.518], ["O", 0.9029, 0.2374, 0.5563], ["O", 0.3594, 0.9477, 0.8808], ["Ti", 0.9024, 0.7947, 0.7955], ["O", 0.2321, 0.5668, 0.8794], ["Ti", 0.5762, 0.6101, 0.9326], ["O", 0.7212, 0.217, 0.9366], ["O", 0.1733, 0.8303, 0.7397], ["O", 0.3802, 0.9104, 0.6482], ["O", 0.741, 0.8621, 0.7122], ["Ti", 0.4393, 0.0832, 0.7592], ["O", 0.6717, 0.7876, 0.604], ["O", 0.7432, 0.4514, 0.7312], ["Ti", 0.4658, 0.2435, 0.5309], ["O", 0.132, 0.1907, 0.565], ["O", 0.8367, 0.9293, 0.6426], ["O", 0.4138, 0.9753, 0.7936], ["O", 0.4812, 0.6923, 0.6422], ["O", 0.7236, 0.6, 0.9551], ["O", 0.5624, 0.1911, 0.5735], ["O", 0.6778, 0.5669, 0.6372], ["O", 0.7077, 0.2165, 0.7105], ["Ti", 0.8874, 0.0893, 0.645], ["O", 0.5399, 0.6154, 0.5615], ["O", 0.9545, 0.0769, 0.5988], ["O", 0.5939, 0.1238, 0.9881], ["O", 0.8672, 0.5905, 0.8811], ["O", 0.0322, 0.7405, 0.8077], ["Ti", 0.2903, 0.9067, 0.5312], ["O", 0.2334, 0.7974, 0.5763], ["O", 0.5582, 0.1335, 0.7963], ["O", 0.706, 0.4203, 0.8619], ["O", 0.516, 0.3442, 0.8109], ["O", 0.6243, 0.6006, 0.4809], ["O", 0.7501, 0.9883, 0.5646], ["O", 0.324, 0.7676, 0.9199], ["Ti", 0.9972, 0.4923, 0.5652], ["Ti", 0.809, 0.6813, 0.9147], ["Zr", 0.9382, 0.058, 0.7614], ["O", 0.5934, 0.999, 0.6363], ["O", 0.2851, 0.7667, 0.5056], ["O", 0.3991, 0.904, 0.9845], ["O", 0.138, 0.2503, 0.712], ["Ti", 0.8528, 0.2854, 0.9368], ["Ti", 0.7461, 0.5552, 0.8441], ["O", 0.9038, 0.9293, 0.8245], ["O", 0.3034, 0.5088, 0.9567], ["O", 0.3393, 0.3534, 0.8964], ["O", 0.1043, 0.1612, 0.4704], ["Ti", 0.795, 0.0579, 0.8456], ["O", 0.5304, 0.5099, 0.9713], ["O", 0.5016, 0.8591, 0.7055], ["O", 0.8766, 0.6563, 0.7473], ["O", 0.2251, 0.8429, 0.8354], ["O", 0.2178, 0.9724, 0.9408], ["O", 0.9236, 0.2236, 0.7392], ["Ti", 0.8575, 0.9167, 0.9312], ["O", 0.924, 0.1371, 0.8228], ["O", 0.3223, 0.1999, 0.5195], ["O", 0.0806, 0.0275, 0.7915], ["O", 0.2546, 0.7525, 0.6575], ["O", 0.9396, 0.0198, 0.5123], ["O", 0.56, 0.0613, 0.7252], ["O", 0.6418, 0.6704, 0.7296], ["O", 0.3903, 0.1467, 0.8474], ["O", 0.8749, 0.0324, 0.8925], ["O", 0.1313, 0.9105, 0.6548], ["Ti", 0.4018, 0.7665, 0.6769], ["Ti", 0.8479, 0.0949, 0.5418], ["Ti", 0.2608, 0.154, 0.5831], ["O", 0.0868, 0.6143, 0.5688], ["O", 0.3695, 0.6783, 0.7196], ["Ti", 0.0086, 0.2362, 0.5916], ["O", 0.9736, 0.3395, 0.8041], ["O", 0.9813, 0.7648, 0.6882], ["O", 0.8941, 0.3162, 0.8857], ["Ti", 0.7335, 0.58, 0.7588], ["O", 0.588, 0.304, 0.6459], ["O", 0.4807, 0.5288, 0.9007], ["O", 0.3314, 0.4628, 0.7455]]}, "structure_after_r2scan": {"lattice_angstrom": [[12.272, 0.0, 0.0], [0.0, 12.272, 0.0], [0.0, 0.0, 33.089]], "sites_fractional": [["Ga", 0.0584, 0.026, 0.4801], ["Ga", 0.219, 0.2333, 0.4545], ["Ga", 0.0337, 0.5249, 0.465], ["Ga", 0.2269, 0.7216, 0.4535], ["Ga", 0.4714, 0.0377, 0.4716], ["Ga", 0.7638, 0.2167, 0.4542], ["Ga", 0.5291, 0.5015, 0.4599], ["Ga", 0.6988, 0.7118, 0.4506], ["Sb", 0.123, 0.3867, 0.4139], ["Sb", 0.362, 0.1232, 0.4119], ["Sb", 0.1138, 0.8759, 0.4196], ["Sb", 0.3815, 0.6146, 0.4165], ["Sb", 0.6338, 0.3587, 0.4169], ["Sb", 0.8995, 0.1027, 0.4139], ["Sb", 0.6127, 0.8949, 0.424], ["Sb", 0.8767, 0.6238, 0.4198], ["Ga", 0.9973, 0.2515, 0.3705], ["Ga", 0.2408, 0.9888, 0.3699], ["Ga", 0.9961, 0.7508, 0.3713], ["Ga", 0.2531, 0.5013, 0.3689], ["Ga", 0.4974, 0.2462, 0.37], ["Ga", 0.7497, 0.0017, 0.3718], ["Ga", 0.5009, 0.7563, 0.3732], ["Ga", 0.7528, 0.497, 0.3716], ["Sb", 0.125, 0.125, 0.3245], ["Sb", 0.375, 0.375, 0.3245], ["Sb", 0.125, 0.625, 0.3245], ["Sb", 0.375, 0.875, 0.3245], ["Sb", 0.625, 0.125, 0.3245], ["Sb", 0.875, 0.375, 0.3245], ["Sb", 0.625, 0.625, 0.3245], ["Sb", 0.875, 0.875, 0.3245], ["Ga", 0.0, 0.0, 0.2782], ["Ga", 0.25, 0.25, 0.2782], ["Ga", 0.0, 0.5, 0.2782], ["Ga", 0.25, 0.75, 0.2782], ["Ga", 0.5, 0.0, 0.2782], ["Ga", 0.75, 0.25, 0.2782], ["Ga", 0.5, 0.5, 0.2782], ["Ga", 0.75, 0.75, 0.2782], ["Sb", 0.125, 0.375, 0.2318], ["Sb", 0.375, 0.125, 0.2318], ["Sb", 0.125, 0.875, 0.2318], ["Sb", 0.375, 0.625, 0.2318], ["Sb", 0.625, 0.375, 0.2318], ["Sb", 0.875, 0.125, 0.2318], ["Sb", 0.625, 0.875, 0.2318], ["Sb", 0.875, 0.625, 0.2318], ["Ga", 0.0, 0.25, 0.1854], ["Ga", 0.25, 0.0, 0.1854], ["Ga", 0.0, 0.75, 0.1854], ["Ga", 0.25, 0.5, 0.1854], ["Ga", 0.5, 0.25, 0.1854], ["Ga", 0.75, 0.0, 0.1854], ["Ga", 0.5, 0.75, 0.1854], ["Ga", 0.75, 0.5, 0.1854], ["Sb", 0.125, 0.125, 0.1391], ["Sb", 0.375, 0.375, 0.1391], ["Sb", 0.125, 0.625, 0.1391], ["Sb", 0.375, 0.875, 0.1391], ["Sb", 0.625, 0.125, 0.1391], ["Sb", 0.875, 0.375, 0.1391], ["Sb", 0.625, 0.625, 0.1391], ["Sb", 0.875, 0.875, 0.1391], ["Ga", 0.0011, 0.9936, 0.0908], ["Ga", 0.2501, 0.2514, 0.0924], ["Ga", 0.0008, 0.497, 0.0926], ["Ga", 0.2446, 0.7548, 0.0927], ["Ga", 0.4967, 0.002, 0.0943], ["Ga", 0.7523, 0.2522, 0.093], ["Ga", 0.5014, 0.5006, 0.0925], ["Ga", 0.7561, 0.7458, 0.0926], ["Sb", 0.1255, 0.375, 0.0437], ["Sb", 0.3672, 0.1186, 0.0468], ["Sb", 0.1243, 0.8686, 0.0403], ["Sb", 0.3725, 0.6307, 0.0481], ["Sb", 0.6344, 0.3836, 0.0461], ["Sb", 0.8737, 0.1233, 0.0465], ["Sb", 0.6267, 0.8772, 0.0509], ["Sb", 0.8851, 0.6237, 0.0445], ["Ga", 0.0397, 0.2064, 0.0051], ["Ga", 0.2587, 0.9885, 0.9945], ["Ga", 0.0184, 0.7245, 0.9915], ["Ga", 0.2275, 0.5306, 0.0029], ["Ga", 0.5152, 0.2353, 0.0114], ["Ga", 0.7131, 0.0287, 0.0052], ["Ga", 0.4788, 0.7807, 0.0075], ["Ga", 0.7702, 0.4952, 0.9975], ["Ti", 0.4245, 0.278, 0.8532], ["O", 0.6721, 0.6496, 0.8836], ["Ti", 0.7116, 0.9518, 0.6125], ["O", 0.5553, 0.2564, 0.882], ["Ti", 0.2483, 0.4255, 0.8622], ["O", 0.37, 0.2257, 0.5763], ["O", 0.7907, 0.8147, 0.8915], ["Zr", 0.2954, 0.1997, 0.6921], ["O", 0.535, 0.4008, 0.7341], ["O", 0.2809, 0.9836, 0.5832], ["O", 0.1353, 0.6273, 0.4848], ["O", 0.5324, 0.7384, 0.9536], ["Ti", 0.8022, 0.506, 0.6318], ["Ti", 0.5865, 0.1738, 0.9321], ["O", 0.5006, 0.1698, 0.4992], ["O", 0.8413, 0.4948, 0.8012], ["O", 0.9683, 0.428, 0.7258], ["Ti", 0.0101, 0.2886, 0.7028], ["Ti", 0.6139, 0.1723, 0.6435], ["Ti", 0.4449, 0.3061, 0.6214], ["Ti", 0.6222, 0.8088, 0.7381], ["O", 0.0804, 0.1451, 0.8732], ["O", 0.3518, 0.0427, 0.7161], ["Ti", 0.0372, 0.0225, 0.8394], ["Ti", 0.5947, 0.6872, 0.606], ["Ti", 0.6724, 0.1444, 0.7595], ["O", 0.3353, 0.3245, 0.6569], ["O", 0.4046, 0.9544, 0.5092], ["Ti", 0.2255, 0.8656, 0.8897], ["O", 0.0536, 0.3796, 0.5943], ["O", 0.6798, 0.9617, 0.8457], ["Ti", 0.1793, 0.764, 0.7923], ["Ti", 0.2241, 0.6516, 0.9228], ["O", 0.2245, 0.1268, 0.6441], ["Ti", 0.4329, 0.4328, 0.9399], ["O", 0.4895, 0.2841, 0.957], ["O", 0.9389, 0.0192, 0.6974], ["O", 0.8495, 0.3952, 0.9684], ["Ti", 0.8803, 0.8721, 0.6933], ["Zr", 0.4998, 0.0044, 0.8469], ["O", 0.4522, 0.1424, 0.6599], ["Ti", 0.2605, 0.5769, 0.7366], ["O", 0.6218, 0.8222, 0.7924], ["O", 0.9874, 0.4544, 0.5098], ["O", 0.7515, 0.1704, 0.5048], ["O", 0.0943, 0.944, 0.8819], ["O", 0.3877, 0.227, 0.7496], ["O", 0.7317, 0.1714, 0.8542], ["O", 0.3283, 0.3744, 0.8192], ["O", 0.9824, 0.9586, 0.9594], ["Ti", 0.4435, 0.5239, 0.551], ["O", 0.149, 0.1155, 0.9848], ["Ti", 0.6731, 0.8068, 0.8469], ["Ti", 0.424, 0.3655, 0.7661], ["Zr", 0.456, 0.8789, 0.9254], ["O", 0.5356, 0.0396, 0.9121], ["Ti", 0.1954, 0.6622, 0.54], ["Ti", 0.6586, 0.2951, 0.8371], ["O", 0.9251, 0.88, 0.7489], ["O", 0.1695, 0.9649, 0.5104], ["Ti", 0.6542, 0.363, 0.7003], ["O", 0.1247, 0.6116, 0.7098], ["O", 0.5438, 0.8345, 0.8728], ["O", 0.1313, 0.7465, 0.9036], ["Ti", 0.243, 0.8706, 0.6221], ["O", 0.8531, 0.497, 0.5812], ["O", 0.7934, 0.7191, 0.8173], ["Ti", 0.1309, 0.7777, 0.6902], ["O", 0.4548, 0.4304, 0.5918], ["O", 0.9741, 0.2287, 0.6523], ["O", 0.9788, 0.2019, 0.9521], ["Ti", 0.007, 0.2702, 0.8512], ["O", 0.7506, 0.953, 0.9594], ["O", 0.2413, 0.6302, 0.7869], ["O", 0.761, 0.1308, 0.6363], ["Ti", 0.9703, 0.5864, 0.7101], ["O", 0.1193, 0.3621, 0.8643], ["O", 0.3025, 0.5644, 0.5477], ["O", 0.1379, 0.6321, 0.9735], ["O", 0.7367, 0.28, 0.7852], ["O", 0.7772, 0.0535, 0.7742], ["O", 0.9119, 0.7531, 0.9509], ["O", 0.7574, 0.3876, 0.6582], ["O", 0.9151, 0.5601, 0.662], ["Ti", 0.4694, 0.9993, 0.6792], ["Ti", 0.8667, 0.3729, 0.7712], ["O", 0.6495, 0.5673, 0.8057], ["Zr", 0.0787, 0.0605, 0.9312], ["O", 0.4779, 0.4275, 0.5088], ["O", 0.9097, 0.2429, 0.5553], ["O", 0.366, 0.941, 0.8804], ["Ti", 0.9087, 0.7894, 0.7945], ["O", 0.2395, 0.5647, 0.8784], ["Ti", 0.5807, 0.6044, 0.9338], ["O", 0.7292, 0.2104, 0.9347], ["O", 0.179, 0.8193, 0.7389], ["O", 0.3775, 0.9012, 0.6501], ["O", 0.7409, 0.8592, 0.7101], ["Ti", 0.4406, 0.0755, 0.7615], ["O", 0.6546, 0.8191, 0.6002], ["O", 0.7487, 0.4545, 0.7338], ["Ti", 0.4267, 0.2732, 0.5231], ["O", 0.1387, 0.1781, 0.5673], ["O", 0.8411, 0.9271, 0.6408], ["O", 0.4232, 0.9653, 0.7955], ["O", 0.4779, 0.6881, 0.6398], ["O", 0.7266, 0.5917, 0.955], ["O", 0.5701, 0.2123, 0.5965], ["O", 0.6897, 0.6012, 0.6311], ["O", 0.6794, 0.2188, 0.7087], ["Ti", 0.8985, 0.0866, 0.6459], ["O", 0.5391, 0.6326, 0.5592], ["O", 0.9564, 0.0788, 0.5979], ["O", 0.5992, 0.1209, 0.9878], ["O", 0.872, 0.5845, 0.8821], ["O", 0.039, 0.7338, 0.8053], ["Ti", 0.2818, 0.9013, 0.5306], ["O", 0.2274, 0.7861, 0.5758], ["O", 0.5662, 0.1256, 0.7977], ["O", 0.7091, 0.4123, 0.8633], ["O", 0.523, 0.3341, 0.8124], ["O", 0.6189, 0.6114, 0.4751], ["O", 0.7454, 0.0109, 0.5661], ["O", 0.3274, 0.7621, 0.9199], ["Ti", 0.9928, 0.4835, 0.5622], ["Ti", 0.8137, 0.6758, 0.9157], ["Zr", 0.942, 0.0494, 0.7603], ["O", 0.5957, 0.0079, 0.6449], ["O", 0.2772, 0.7637, 0.5043], ["O", 0.4039, 0.9003, 0.9838], ["O", 0.1474, 0.2511, 0.7119], ["Ti", 0.8595, 0.2823, 0.9355], ["Ti", 0.7514, 0.5463, 0.8463], ["O", 0.9125, 0.9268, 0.8218], ["O", 0.3056, 0.5028, 0.9554], ["O", 0.3432, 0.3476, 0.8957], ["O", 0.0975, 0.1609, 0.4664], ["Ti", 0.8045, 0.0498, 0.8457], ["O", 0.5282, 0.5099, 0.9729], ["O", 0.4988, 0.8472, 0.707], ["O", 0.8797, 0.6508, 0.7469], ["O", 0.2323, 0.8349, 0.8341], ["O", 0.2218, 0.9666, 0.9394], ["O", 0.9262, 0.2128, 0.7366], ["Ti", 0.8634, 0.9101, 0.9314], ["O", 0.9308, 0.1305, 0.8214], ["O", 0.3039, 0.2756, 0.4986], ["O", 0.088, 0.023, 0.7888], ["O", 0.2534, 0.7399, 0.6577], ["O", 0.9346, 0.0273, 0.511], ["O", 0.5595, 0.0473, 0.7282], ["O", 0.6453, 0.6674, 0.7306], ["O", 0.3942, 0.1413, 0.8449], ["O", 0.8846, 0.0251, 0.8919], ["O", 0.1271, 0.8956, 0.6536], ["Ti", 0.4024, 0.7545, 0.6777], ["Ti", 0.8452, 0.1069, 0.5401], ["Ti", 0.2564, 0.1309, 0.5919], ["O", 0.0751, 0.6093, 0.5647], ["O", 0.3716, 0.6553, 0.7171], ["Ti", 0.0149, 0.2349, 0.5911], ["O", 0.9774, 0.3301, 0.8016], ["O", 0.9795, 0.755, 0.6868], ["O", 0.9027, 0.3144, 0.8842], ["Ti", 0.7368, 0.5829, 0.7619], ["O", 0.5585, 0.3239, 0.6582], ["O", 0.4915, 0.5176, 0.9009], ["O", 0.3098, 0.4418, 0.742]]}, "definitions": "The barrier for holes is the channel's valence edge less the insulator's, and that for electrons is the insulator's conduction edge less the channel's. By our own rule, the glass's valence edge passes over one filled level for every 20 anions, which in oxides usually puts it 0.2 to 0.7 eV under the highest, and with nitrogen can put it further. Its conduction edge passes over up to as many empty levels that are spread over fewer than ten atoms.", "run_times": ["r²SCAN and HSE06 on the channel's crystal in our DFT code (8 atoms): 64 s on 16 vCPUs (AMD EPYC).", "melt, quench and vibrations of the glass with PET-MAD, 6 runs (102 atoms): 1,871 to 3,181 s each on 4 vCPUs (AMD EPYC).", "r²SCAN relaxation of the glass in our DFT code, 6 runs (102 atoms): 281 to 571 s each on 16 vCPUs (AMD EPYC, Intel Xeon).", "levels of the glass in our DFT code, once with HSE06 and twice with dielectric-dependent PBE0, 6 runs (102 atoms): 290 to 470 s each on 16 vCPUs (AMD EPYC, Intel Xeon).", "melt and quench of the insulator on the channel with PET-MAD, 10 runs (256 atoms): 940 to 3,460 s each on 16 vCPUs (AMD EPYC, Intel Xeon).", "r²SCAN relaxation of the stack in our DFT code, 10 runs (256 atoms): 298 to 806 s each on 16 vCPUs (AMD EPYC, Intel Xeon)."]}